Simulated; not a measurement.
{"formula": "Cs2KGaAs2", "space_group": "Ibam", "property": "refractive index and optical absorption", "method": {"name": "r²SCAN+rVV10 by independent particles, moved to HSE06's gap, without excitons, local fields, phonons or spin–orbit coupling", "program": "dft", "known_error": "In our tests on 54 crystals with direct gaps over 1.2 eV, it missed the refractive index measured below the gap by 3% on average, while Abbe numbers were about a quarter too high, and absorption near the edge was often only half the measured."}, "notes": ["The onsets share the error of HSE06's gap. In our tests on 150 semiconductors to which it gave 1 to 4 eV, HSE06 missed the measured gap by 0.3 eV on average, and was up to about 1 eV too narrow in ionic ones.", "The remaining notes are on the crystal's structure and ground state.", "The gap in r²SCAN+rVV10 is typically 20 to 30% too narrow, by our tests."], "caution": "Some of these results are doubtful; see the notes after them.", "values": {"refractive_index_at_long_wavelengths": 2.63, "electronic_permittivity": 6.91, "refractive_index_at_589_nm": 3.2, "refractive_index_at_589_nm_by_polarisation": {"along a": 3.19, "along b": 3.07, "along c": 3.34}, "birefringence_at_long_wavelengths": 0.156, "birefringence_at_589_nm": 0.272, "abbe_number": null, "onset_of_direct_absorption_at_1_per_μm_eV": 1.73, "onset_above_band_gap_eV": 0.28, "onset_of_direct_absorption_at_10_per_μm_eV": 2.29, "direct_absorption_at_589_nm_per_μm": 7.4, "efficiency_of_an_ideal_solar_cell_0.5_μm_thick_by_direct_absorption_percent": 23.1}, "structure": {"cell": {"a": 7.59, "b": 15.682, "c": 6.826}, "sites": [["Cs", "8j", 0.2436, 0.3261, 0], ["K", "4a", 0, 0, 0.25], ["Ga", "4b", 0.5, 0, 0.25], ["As", "8j", 0.1796, 0.585, 0]], "relaxed_in": "r²SCAN+rVV10", "starting_structure": "a calculated one from the Alexandria database"}, "ground_state": {"method": "r²SCAN+rVV10", "program": "dft", "energy_above_hull_meV_per_atom": 0, "magnetic_order": "none"}, "notes_on_the_results": {"notes": ["Every transition is moved up by 0.36 eV, which makes the least direct gap 1.52 eV, as in HSE06. The band gap in HSE06 is 1.45 eV, and without phonons nothing is absorbed between the two.", "The transition across r²SCAN+rVV10's least direct gap, at Γ, is forbidden or nearly so: its Kane energy 2|p|²/m is under 0.01 eV. The first transition at that point whose mean Kane energy is 1 eV or more lies 0.14 eV higher.", "Some polarisation reaches 1 per μm at 1.67 eV, and at 1.87 eV all of them do, a spread of 0.20 eV. By axis, it is first reached at 1.67 eV along a, 1.78 eV along b and 1.87 eV along c.", "Up to 9 eV, the mean ε₂, smoothed by 0.1 eV, has peaks of 9.0 at 3.4 eV and 11 at 4.4 eV.", "Light of 589 nm lies above the direct gap, so the index there is the real part of a complex one, which we haven't tested and which can change fast with the wavelength. The mean index rises by 0.1559 from 656 to 486 nm, for an Abbe number of 14.1, which doesn't count, since the crystal absorbs at or near those wavelengths.", "Sunlight (AM1.5G) offers 30.9 mA/cm² above the band gap of 1.45 eV, of which a film 500 nm thick on a mirror, with no reflection at its front, absorbs 22.0 by direct transitions. With only the radiative loss of a perfect absorber with that gap, a film's efficiency would be 23.1%."]}, "run_times": {"this_property": ["HSE06 single point with band energies (12 atoms, 48 k-points, bands at 6 k-points): 44 s on 16 vCPUs (Intel Xeon).", "r²SCAN+rVV10 single point with independent-particle optics (12 atoms, 48 k-points, 140 bands, k·p interpolation between the k-points): 2.0 min on 4 vCPUs (Intel Xeon).", "r²SCAN+rVV10 single point with independent-particle optics (12 atoms, 48 k-points, 1 k-point for the optics, 21 empty bands): 49 s on 4 vCPUs (Intel Xeon).", "Together these used 23 vCPU-minutes."]}}